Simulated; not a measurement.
{"formula": "ZrP2S6", "space_group": "P4_2/m", "property": "Seebeck coefficient against doping and temperature", "of": {"carriers": "holes"}, "method": {"name": "Boltzmann equation at a constant relaxation time, on r²SCAN's bands with spin–orbit coupling", "program": "The DFT code and BoltzTraP2 26.3.1", "known_error": "In our only tests with gaps over 1 eV in r²SCAN, on three oxides and TiCoSb, whose gaps reach 2.2 eV, it fell short of all 14 measured coefficients, typically by a third. Our checks add no k-points between the lines that a note describes, so a value can occasionally be off by several times what they show, above all where many bands cross near an edge, as in a supercell."}, "notes": ["Each mass is that of one parabolic band with as many holes and the same conductivity or Seebeck coefficient.", "The values without an axis are for grains of all orientations side by side.", "While one sign of carrier conducts, the coefficient depends on how the relaxation time changes with energy, and not on its length. The second set of values has scattering in proportion to the density of states, which in doped crystals missed measurements by more, nearly always falling short, and sometimes had the wrong sign.", "The highest power factor is sought among the dopings of 10¹⁷ to 10²¹ per cm³ that give the coefficient the carriers' own sign, and leave the Fermi level within 0.5 eV of the gap.", "Doping only moves the Fermi level in the static crystal's bands, which is crude at 10²¹ per cm³. Phonon drag and polarons are left out, and whether the crystal can be so doped or so heated isn't calculated.", "The remaining notes are on the crystal's structure and ground state.", "The gap in r²SCAN is typically 20 to 30% too narrow, by our tests."], "values": {"net_doping_per_cm3": [1e+18, 1e+19, 1e+20, 1e+21], "seebeck_coefficient_microvolt_per_K": {"300 K": [623, 425, 229, 59], "600 K": [690, 492, 294, 107], "900 K": [729, 531, 333, 140]}, "seebeck_coefficient_with_scattering_by_density_of_states_microvolt_per_K": {"300 K": [586, 389, 203, 27], "600 K": [656, 457, 260, 63], "900 K": [690, 492, 293, 95]}, "seebeck_coefficient_by_axis_microvolt_per_K": {"a": {"300 K": [630, 432, 236, 75], "600 K": [707, 509, 312, 129], "900 K": [750, 552, 354, 163]}, "c": {"300 K": [619, 421, 225, 50], "600 K": [680, 482, 284, 92], "900 K": [716, 517, 319, 123]}}, "conductivity_over_relaxation_time_1e18_per_ohm_m_s": {"300 K": [0.028, 0.28, 2.8, 24], "600 K": [0.025, 0.25, 2.4, 21], "900 K": [0.02, 0.2, 2.0, 17]}, "conductivity_over_relaxation_time_by_axis_1e18_per_ohm_m_s": {"a": {"300 K": [0.014, 0.14, 1.4, 13], "600 K": [0.013, 0.13, 1.3, 12], "900 K": [0.012, 0.12, 1.2, 11]}, "c": {"300 K": [0.057, 0.57, 5.6, 46], "600 K": [0.048, 0.48, 4.7, 37], "900 K": [0.037, 0.37, 3.6, 29]}}, "undoped_seebeck_coefficient_microvolt_per_K": {"900 K": 55}, "undoped_seebeck_coefficient_with_scattering_by_density_of_states_microvolt_per_K": {"900 K": -620}, "undoped_seebeck_coefficient_by_axis_microvolt_per_K": {"a": {"900 K": -198}, "c": {"900 K": 304}}, "undoped_conductivity_over_relaxation_time_1e18_per_ohm_m_s": {"900 K": 6.2e-05}, "undoped_conductivity_over_relaxation_time_by_axis_1e18_per_ohm_m_s": {"a": {"900 K": 4.6e-05}, "c": {"900 K": 9.4e-05}}, "undoped_carriers_of_each_sign_per_cm3": {"900 K": 1600000000000000.0}, "fermi_level_below_the_valence_band_top_eV": {"300 K": [-0.12, -0.06, 0.01, 0.13], "600 K": [-0.3, -0.18, -0.05, 0.11], "900 K": [-0.5, -0.32, -0.14, 0.08]}, "conductivity_mass_in_electron_masses": {"300 K": [1.0, 1.0, 1.0, 1.2], "600 K": [1.1, 1.1, 1.2, 1.4], "900 K": [1.4, 1.4, 1.4, 1.7]}, "seebeck_mass_in_electron_masses": {"300 K": [2.7, 2.7, 2.6, 2.0], "600 K": [2.3, 2.3, 2.3, 1.9], "900 K": [2.1, 2.1, 2.0, 1.8]}, "highest_power_factor_over_relaxation_time_1e10_W_per_m_K2_s": {"300 K": 16, "600 K": 29, "900 K": 36}, "doping_at_that_power_factor_per_cm3": {"300 K": 2e+20, "600 K": 4e+20, "900 K": 6e+20}, "seebeck_coefficient_at_that_power_factor_microvolt_per_K": {"300 K": 166, "600 K": 175, "900 K": 184}, "gap_of_these_bands_eV": 1.89}, "structure": {"cell": {"a": 6.8, "c": 9.548}, "sites": [["Zr", "2e", 0, 0, 0.25], ["P", "4j", 0.0554, 0.3431, 0], ["S", "4j", 0.1807, 0.8405, 0], ["S", "8k", 0.207, 0.3066, 0.1791]], "relaxed_in": "r²SCAN", "starting_structure": "a calculated one from the Materials Project"}, "ground_state": {"method": "r²SCAN", "program": "dft", "energy_above_hull_meV_per_atom": 0, "magnetic_order": "none"}, "notes_on_the_results": {"notes": ["The bands have a gap of 1.89 eV, against a gap of 1.90 eV without spin–orbit coupling.", "Within 0.3 eV of their top, the valence bands have maxima at Γ (one valley), at Γ (one valley, 0.02 eV lower), at R (2 valleys, 0.16 eV lower) and at a point near k = (0.07, 0.47, 0.21) (4 valleys, 0.26 eV lower). Here k is in the reciprocal axes of the conventional cell. Valleys with a barrier of under 15 meV between them count as one. Where two bands cross, the interpolation can make the crossing look like a valley.", "The sums count the calculated bands' states within 1.2 eV of the band edges, with BoltzTraP2's limit on the Fermi function's argument (fd._FD_XMAX) set to 60. For the second set, our script finds the mean squared velocity at each energy in bins of 0.005 meV, on up to eight randomly shifted k-meshes.", "BoltzTraP2 interpolated the bands from 588 k-points that symmetry leaves distinct, and misses further points near the edges by about 1 meV. The crystal's lattice planes lie up to 9.5 Å apart, so each k-point near a band edge was put on a line of 12 across the zone, at right angles to those planes. As a check, the sums were repeated with lines of half as many, and with a Fourier series that is smoother from one line to the next, each time with other random shifts. That changes the given tables of Seebeck coefficients and conductivities by 3% or less, with a coefficient's size taken as at least 86 μV/K and at most 500.", "The undoped values hang on the gap, and the coefficient above all on the assumption that electrons and holes have the same relaxation time. At 900 K the two sets disagree even in its sign, so the bands alone don't settle it. At 900 K they hold only for a perfect crystal, since a real one's defects can outnumber so few carriers. At 300 and 600 K so few carriers cross the gap that they aren't given."]}, "run_times": {"this_property": ["r²SCAN+SOC single point with band energies, 5 runs (18 atoms, 36 k-points): from 18 s (bands at 20 k-points) to 3.6 min (bands at 208 k-points) on 16 vCPUs, summing to 8.3 min.", "BoltzTraP2, band interpolation and Boltzmann transport, 3 runs (18 atoms, 16 bands): from 15 s (588 irreducible k-points) to 17 s (490 irreducible k-points) on 4 vCPUs (AMD EPYC), summing to 49 s.", "BoltzTraP2, band interpolation and search for valleys (18 atoms, 16 bands, 178 irreducible k-points): 3 s on 4 vCPUs (AMD EPYC).", "Together these used 2.3 vCPU-hours."]}}